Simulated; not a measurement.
{"formula": "TiTaSbO6", "space_group": "P-31c", "property": "refractive index and optical absorption", "method": {"name": "r²SCAN by independent particles, moved to HSE06's gap, without excitons, local fields, phonons or spin–orbit coupling", "program": "dft", "known_error": "In our tests on 54 crystals with direct gaps over 1.2 eV, it missed the refractive index measured below the gap by 3% on average, while Abbe numbers were about a quarter too high, and absorption near the edge was often only half the measured."}, "notes": ["If p, d or f levels of Sb form a band edge, spin–orbit coupling mixes them, which can brighten a weak or forbidden transition, though not one that parity forbids, and can shrink the spread between polarisations.", "The onsets share the error of HSE06's gap. In our tests on 31 oxides and halides of Zn, Cd, Ga, In, Ge, Sn or Sb, HSE06's gap was nearly always narrower than the measured one, by 0.55 eV on average.", "The remaining notes are on the crystal's structure and ground state.", "The gap in r²SCAN is typically 20 to 30% too narrow, by our tests."], "caution": "Some of these results are doubtful; see the notes after them.", "structure": {"cell": {"a": 5.19, "c": 9.611}, "sites": [["Ti", "2c", "1/3", "2/3", 0.25], ["Ta", "2d", "2/3", "1/3", 0.25], ["Sb", "2b", 0, 0, 0], ["O", "12i", 0.0031, 0.3647, 0.1384]], "relaxed_in": "r²SCAN", "starting_structure": "a calculated one from the Alexandria database"}, "values": {"refractive_index_at_long_wavelengths": 2.49, "electronic_permittivity": 6.2, "refractive_index_at_589_nm": 2.71, "refractive_index_at_589_nm_by_polarisation": {"across c": 2.73, "along c": 2.68}, "birefringence_at_long_wavelengths": 0.037, "birefringence_at_589_nm": 0.049, "abbe_number": null, "onset_of_direct_absorption_at_1_per_μm_eV": 2.28, "onset_above_band_gap_eV": 0.39, "onset_of_direct_absorption_at_10_per_μm_eV": 3.18, "direct_absorption_at_589_nm_per_μm": 0, "efficiency_of_an_ideal_solar_cell_0.5_μm_thick_by_direct_absorption_percent": 12.8}, "ground_state": {"method": "r²SCAN", "program": "dft", "energy_above_hull_meV_per_atom": 107, "magnetic_order": "none"}, "notes_on_the_results": {"notes": ["Every transition is moved up by 0.83 eV, which makes the least direct gap 2.23 eV, as in HSE06. The band gap in HSE06 is 1.89 eV, and without phonons nothing is absorbed between the two.", "The transition across r²SCAN's least direct gap, at Γ, is weak: its Kane energy 2|p|²/m is 0.73 eV, as a mean over polarisations (1.1 across c and 0.00 along c). That is summed over the 2 transitions within about 0.03 eV of the lowest. The first transition at that point whose mean Kane energy is 1 eV or more lies 2.41 eV higher.", "Some polarisation reaches 1 per μm at 2.26 eV, and at 2.76 eV all of them do, a spread of 0.50 eV. By axis, it is first reached at 2.26 eV across c and 2.76 eV along c.", "Up to 9 eV, the mean ε₂, smoothed by 0.1 eV, has peaks of 7.9 at 3.5 eV, 8.4 at 5.3 eV and 6.7 at 7.5 eV.", "The mean index rises by 0.1983 from 656 to 486 nm, for an Abbe number of 8.6, which doesn't count, since the crystal absorbs at or near those wavelengths.", "Sunlight (AM1.5G) offers 17.2 mA/cm² above the band gap of 1.89 eV, of which a film 500 nm thick on a mirror, with no reflection at its front, absorbs 8.8 by direct transitions. With only the radiative loss of a perfect absorber with that gap, a film's efficiency would be 12.8%. With so indirect a gap a real film also absorbs with a phonon's help, as silicon does, and could be far more efficient.", "Spin–orbit coupling, which is left out, narrows the least direct gap by 0.07 eV, and may move the onsets by as much.", "The remaining notes are on the crystal's structure and ground state.", "Another structure of this formula, one from the Materials Project in space group P-1, lies 99 meV per atom below the crystal."]}, "run_times": {"this_property": ["HSE06 single point with band energies (18 atoms, 75 k-points, bands at 3 k-points): 33 s on 16 vCPUs (AMD EPYC).", "r²SCAN single point with independent-particle optics (18 atoms, 75 k-points, 147 bands, k·p interpolation between the k-points): 63 s on 4 vCPUs (AMD EPYC).", "r²SCAN single point with independent-particle optics (18 atoms, 75 k-points, 1 k-point for the optics, 43 empty bands): 14 s on 4 vCPUs (AMD EPYC).", "Together these used 14 vCPU-minutes."]}}